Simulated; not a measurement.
{"formula": "RhPb", "space_group": "P6/mmm", "property": "the formation energy and the cohesive energy", "method": {"name": "the RPA on formation and cohesion, starting from the crystal as relaxed in r²SCAN", "program": "VASP 6.6.1", "as_run": ["VASP calculated the energy by the RPA, with exact exchange, on r²SCAN's orbitals, for the structure that r²SCAN relaxed, and moved no atom."], "by_quantity": ["formation energy, cohesive energy: RPA"], "in_general": "Exact exchange plus correlation in the random-phase approximation (RPA), on r²SCAN's orbitals, for the relaxed crystal, its elements and most free atoms, without vibrations. It takes metals and magnets. In our tests it missed 41 measured formation enthalpies by 0.05 eV per atom on average, and r²SCAN by 0.07. Twelve light insulators' cohesive energies were 0.1 to 0.4 eV per atom below the measurements in Goldzak et al. (2022). VASP gives the exchange and correlation energies. In a second check, our DFT code repeats them for the crystal and most elements, but no free atom. Our own scripts combine and extrapolate runs with several cutoffs, k-meshes, boxes and frozen cores.", "caveats": ["The error is judged from the changes with the k-mesh and from tests against a second program. The cohesive energy's error also has an allowance for the free atoms, which is largest, and partly a guess, for an open d shell. Both errors leave out the RPA's own error.", "The RPA's orbitals, r²SCAN's and not PBEsol's, were chosen here partly because they matched measured energies and volumes slightly better, in tests that may have included this crystal."]}, "notes": ["VASP calculated the energy by the RPA, with exact exchange, on r²SCAN's orbitals, for the structure that r²SCAN relaxed, and moved no atom.", "The exact exchange has a correction for the frozen outer core of Pb, from separate runs with and without those shells in the valence.", "The error is judged from the changes with the k-mesh and from tests against a second program. The cohesive energy's error also has an allowance for the free atoms, which is largest, and partly a guess, for an open d shell. Both errors leave out the RPA's own error. Between two forms of one formula the elements cancel, which usually leaves an error of 0.01 to 0.025 eV per atom. The calculations went as far as 64 k-points for RhPb, with reduced cutoffs on the finest mesh."], "structure": {"cell": {"a": 5.705, "c": 4.458}, "sites": [["Rh", "3f", 0.5, 0, 0], ["Pb", "1a", 0, 0, 0], ["Pb", "2d", "1/3", "2/3", 0.5]], "relaxed_in": "r²SCAN", "starting_structure": "a measured one from the Crystallography Open Database"}, "values": {"formation_energy_by_the_RPA_in_eV_per_atom": -0.13, "cohesive_energy_by_the_RPA_in_eV_per_atom": 4.45}, "notes_on_the_results": {"notes": ["Formation energy by the RPA: −0.13 ± 0.03 eV per atom, from fcc Rh (space group Fm-3m) and fcc Pb (space group Fm-3m), whose energies were found beforehand. Solid Rh and Pb are as r²SCAN+rVV10 relaxed them.", "r²SCAN itself gives a formation energy of −0.147 eV per atom.", "Cohesive energy by the RPA: 4.45 ± 0.14 eV per atom, from free atoms, without zero-point motion. For comparison, it gives 5.7 ± 0.3 for fcc Rh and 3.00 for fcc Pb, in eV per atom.", "r²SCAN itself gives a cohesive energy of 4.28 eV per atom. On the same structure as the RPA, exact exchange alone gives 0.0 eV per atom. All of these leave out spin–orbit coupling, which lowers a free atom of Pb, whose shell is open. That alone would make a measured cohesive energy lower, by up to about 0.81 eV per atom."], "on_the_method": {"uncertainty_of_the_calculation": {"formation energy": "0.03 eV per atom", "cohesive energy": "0.14 eV per atom"}}}, "run_times": {"this_calculation": ["Choice of k-meshes: 1 s on 4 vCPUs (AMD EPYC).", "VASP, r²SCAN ground state (6 atoms, 2,592 k-points): 5.9 min on 16 vCPUs (AMD EPYC).", "VASP, RPA@r²SCAN total energy with its ground state (6 atoms, 12 k-points, 460 eV cutoff, all bands, 307 eV response cutoff): 38 min on 32 vCPUs (AMD EPYC).", "VASP, EXX@r²SCAN energy with its ground state, 2 runs (6 atoms, 12 k-points): 57 s each on 16 vCPUs (AMD EPYC).", "VASP, RPA@r²SCAN total energy at reduced cutoffs with its ground state (6 atoms, 12 k-points, 380 eV cutoff, bands to 184 eV, 125 eV response cutoff): 2.4 min on 16 vCPUs (AMD EPYC).", "VASP, RPA@r²SCAN total energy at reduced cutoffs with its ground state, 2 runs (6 atoms, 380 eV cutoff, bands to 184 eV, 125 eV response cutoff): 9.2 min (36 k-points) and 16 min (4×4×4 k-mesh) on 32 vCPUs (AMD EPYC).", "Together these used 36 vCPU-hours."]}}